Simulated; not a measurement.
{"material": "amorphous B₂O₃ on Ga₂AsP", "family": "amorphous insulators on silicon, germanium and other cubic channels", "design": {"channel": "Ga2AsP", "host": "B", "guest": null, "share": 0.3, "nitrogen": 0}, "what": "one periodic stack of amorphous B₂O₃ and Ga₂AsP(001), with two interfaces", "formula": "Ga48As20B64O108P20", "method": "A stack is periodic, with two abrupt interfaces on Ga₂AsP(001), and has no native oxide, interlayer, hydrogen or fixed charge. Both of the channel's faces end in Ga. The insulator has just enough extra anions to take the electrons of the faces' cut bonds. The channel is an unstrained, ordered cell of eight atoms, and not a random alloy. The insulator was melted and quenched between the faces by the learned potential PET-MAD, with every mass set to 25 u, under restraints that keep the channel whole, its back bonds free of anions, the anions apart and the film unpolarised. Then r²SCAN relaxed it for up to about eight steps at one k-point, with the channel's inner planes held, and lined up the two sides by the potentials at their atoms. The insulator's edges are medians over 6 cells of the glass alone, which PET-MAD quenched and r²SCAN relaxed. They are from PBE0 with 1/ε∞ of exact exchange, in one snapshot of PET-MAD's zero-point and 300 K vibrations. The channel's edges are HSE06's at r²SCAN's lattice, with the valence edge raised as spin–orbit coupling raises r²SCAN's. The code is our DFT code, but for the channel's lattice and spin–orbit shift and the glass's ε∞, which are VASP's.", "check_against_measurements": {"summary": "This method failed its check, against internal photoemission from one group on 12 channels and photoemission from seven groups on silicon. Between channels, a change in the insulator's conduction edge over the channel's valence edge was 0.68 eV off (root mean square), where 0.5 was allowed and predicting no change gives 0.70. A change of insulator was 0.69 eV off for electrons, against 0.64, and 0.87 for holes, against 0.92. Without silica, both were about twice as far off as predicting no change. Against internal photoemission, the conduction edges of insulators other than silica lay 0.5 eV too low on silicon, on average, and 0.5 eV too high on germanium. Barriers for holes were 0.7 eV too high on average, and Al₂O₃'s and HfO₂'s on silicon 0.9 to 2.3 eV too high. Nine of the alloy channels weren't compared, SiGe among them. The channel's gap, which the barrier for electrons subtracts, is unchecked, as are the density, the permittivity and the bonds.", "properties": {}}, "caveats": ["The potential feels no long-range field, and it sets where the ions near the interface end up, and so the interface's dipole. Melting eight pairs again in r²SCAN moved their mean barriers by up to 0.7 eV, and the standard errors leave that out.", "A stack has a gap if r²SCAN gives it over 0.3 eV at its one k-point. The others are averaged in, and the mean is unsound if they are the majority.", "By our own rule, a cell is partly crystallised if its cations' strongest Bragg peak is over half a perfect crystal's. Glassy ones have 0.15 to 0.4 of it, and some lie between.", "The hybrid's gaps of these glasses can miss those of real films by about 2 eV either way. Silica's is 9.9 eV against a measured 8.9 (Afanas'ev and Stesmans, 2000)."], "this_stack": {"electron_barrier_ev": 3.52, "hole_barrier_ev": 5.048, "r2scan_gap_at_one_k_point_ev": 2.195}, "mean_of_all_stacks": {"electron_barrier_ev": 4.107, "hole_barrier_ev": 4.462, "percent_with_a_gap": 100.0}, "partly_crystallised": false, "strongest_bragg_peak_of_the_cations": 0.129, "mean_atom_of_the_channel_faces": {"bonds_to_insulator_anions": 1.938, "bonds_to_insulator_cations": 0.0, "bonds_along_the_face": 0.0, "share_with_under_four_bonds": 0.062}, "largest_force_left_ev_angstrom": 0.203, "quench_ps": 13.8, "structure_from_learned_potential": {"lattice_angstrom": [[11.115, 0.0, 0.0], [0.0, 11.115, 0.0], [0.0, 0.0, 33.837]], "sites_fractional": [["Ga", 0.002, 0.9858, 0.4073], ["Ga", 0.2694, 0.2695, 0.4128], ["Ga", 0.9918, 0.478, 0.4073], ["Ga", 0.2829, 0.8003, 0.4095], ["Ga", 0.4982, 0.9889, 0.4045], ["Ga", 0.7222, 0.2198, 0.417], ["Ga", 0.4995, 0.4986, 0.4004], ["Ga", 0.7261, 0.7211, 0.4165], ["P", 0.1319, 0.3718, 0.3699], ["As", 0.3751, 0.1305, 0.3686], ["P", 0.1302, 0.8737, 0.367], ["As", 0.3696, 0.6354, 0.3685], ["P", 0.6289, 0.3629, 0.3705], ["As", 0.8679, 0.1216, 0.372], ["P", 0.6303, 0.863, 0.3704], ["As", 0.8686, 0.6204, 0.3718], ["Ga", 0.0016, 0.2466, 0.3301], ["Ga", 0.2461, 0.0039, 0.328], ["Ga", 0.0024, 0.7471, 0.3295], ["Ga", 0.2443, 0.5014, 0.3283], ["Ga", 0.5042, 0.2489, 0.3277], ["Ga", 0.7463, 0.9969, 0.3294], ["Ga", 0.5062, 0.7505, 0.3276], ["Ga", 0.7459, 0.4969, 0.329], ["P", 0.125, 0.125, 0.2874], ["As", 0.375, 0.375, 0.2874], ["P", 0.125, 0.625, 0.2874], ["As", 0.375, 0.875, 0.2874], ["P", 0.625, 0.125, 0.2874], ["As", 0.875, 0.375, 0.2874], ["P", 0.625, 0.625, 0.2874], ["As", 0.875, 0.875, 0.2874], ["Ga", 0.0044, 0.0, 0.2464], ["Ga", 0.2456, 0.25, 0.2464], ["Ga", 0.0044, 0.5, 0.2464], ["Ga", 0.2456, 0.75, 0.2464], ["Ga", 0.5044, 0.0, 0.2464], ["Ga", 0.7456, 0.25, 0.2464], ["Ga", 0.5044, 0.5, 0.2464], ["Ga", 0.7456, 0.75, 0.2464], ["P", 0.125, 0.375, 0.2053], ["As", 0.375, 0.125, 0.2053], ["P", 0.125, 0.875, 0.2053], ["As", 0.375, 0.625, 0.2053], ["P", 0.625, 0.375, 0.2053], ["As", 0.875, 0.125, 0.2053], ["P", 0.625, 0.875, 0.2053], ["As", 0.875, 0.625, 0.2053], ["Ga", 0.0044, 0.25, 0.1642], ["Ga", 0.2456, 0.0, 0.1642], ["Ga", 0.0044, 0.75, 0.1642], ["Ga", 0.2456, 0.5, 0.1642], ["Ga", 0.5044, 0.25, 0.1642], ["Ga", 0.7456, 0.0, 0.1642], ["Ga", 0.5044, 0.75, 0.1642], ["Ga", 0.7456, 0.5, 0.1642], ["P", 0.125, 0.125, 0.1232], ["As", 0.375, 0.375, 0.1232], ["P", 0.125, 0.625, 0.1232], ["As", 0.375, 0.875, 0.1232], ["P", 0.625, 0.125, 0.1232], ["As", 0.875, 0.375, 0.1232], ["P", 0.625, 0.625, 0.1232], ["As", 0.875, 0.875, 0.1232], ["Ga", 0.0042, 0.0006, 0.0822], ["Ga", 0.2492, 0.2491, 0.0816], ["Ga", 0.0085, 0.4942, 0.0837], ["Ga", 0.2484, 0.7544, 0.0812], ["Ga", 0.5075, 0.9993, 0.0799], ["Ga", 0.7511, 0.2417, 0.0817], ["Ga", 0.5002, 0.5033, 0.0824], ["Ga", 0.7464, 0.749, 0.0844], ["P", 0.1277, 0.3751, 0.0411], ["As", 0.3748, 0.1257, 0.0389], ["P", 0.1275, 0.8806, 0.0427], ["As", 0.3835, 0.6342, 0.0382], ["P", 0.6247, 0.3724, 0.044], ["As", 0.8778, 0.1183, 0.0381], ["P", 0.6378, 0.8684, 0.04], ["As", 0.8865, 0.631, 0.047], ["Ga", 0.0238, 0.2342, 0.9997], ["Ga", 0.2249, 0.0159, 0.9981], ["Ga", 0.0147, 0.7508, 0.0019], ["Ga", 0.2153, 0.5378, 0.0061], ["Ga", 0.4859, 0.2736, 0.0021], ["Ga", 0.7996, 0.9445, 0.9991], ["Ga", 0.5339, 0.7392, 0.9959], ["Ga", 0.7435, 0.5145, 0.0142], ["O", 0.1215, 0.184, 0.6366], ["O", 0.5943, 0.1045, 0.4363], ["B", 0.7363, 0.0199, 0.7251], ["B", 0.1694, 0.1138, 0.4667], ["O", 0.7581, 0.7815, 0.4654], ["O", 0.4012, 0.4004, 0.9797], ["B", 0.8437, 0.2753, 0.8812], ["O", 0.6634, 0.6652, 0.5713], ["O", 0.483, 0.9361, 0.8327], ["B", 0.9675, 0.4877, 0.7543], ["O", 0.56, 0.7678, 0.5181], ["O", 0.1089, 0.6308, 0.9812], ["O", 0.4929, 0.8109, 0.9511], ["O", 0.2912, 0.3565, 0.8912], ["O", 0.3539, 0.5649, 0.5977], ["O", 0.5862, 0.1332, 0.5089], ["O", 0.2532, 0.6092, 0.7071], ["B", 0.2832, 0.662, 0.6059], ["O", 0.9719, 0.8451, 0.5733], ["O", 0.877, 0.1886, 0.7617], ["B", 0.6364, 0.2133, 0.8658], ["B", 0.2866, 0.8681, 0.5829], ["B", 0.6266, 0.6738, 0.5332], ["O", 0.7267, 0.0781, 0.606], ["O", 0.5607, 0.1203, 0.8572], ["B", 0.8021, 0.9825, 0.5251], ["O", 0.7712, 0.4396, 0.823], ["O", 0.0599, 0.4754, 0.5174], ["B", 0.4425, 0.4531, 0.9463], ["O", 0.1351, 0.2148, 0.8911], ["O", 0.8448, 0.7087, 0.684], ["O", 0.3846, 0.905, 0.4301], ["B", 0.112, 0.8763, 0.6685], ["O", 0.9604, 0.2924, 0.4987], ["B", 0.4533, 0.4212, 0.747], ["B", 0.4616, 0.8695, 0.6267], ["B", 0.2162, 0.6937, 0.6804], ["O", 0.6948, 0.9679, 0.8372], ["O", 0.8606, 0.9578, 0.4903], ["O", 0.8323, 0.2534, 0.5848], ["B", 0.7719, 0.8747, 0.8411], ["B", 0.3801, 0.5452, 0.889], ["O", 0.7422, 0.7821, 0.866], ["B", 0.8825, 0.3064, 0.4676], ["O", 0.7174, 0.604, 0.7266], ["B", 0.5885, 0.5581, 0.4754], ["O", 0.5773, 0.1915, 0.9633], ["B", 0.5792, 0.005, 0.8433], ["B", 0.008, 0.8994, 0.6074], ["O", 0.5195, 0.2802, 0.5532], ["O", 0.7531, 0.1937, 0.8767], ["O", 0.3083, 0.9087, 0.9682], ["B", 0.1399, 0.6517, 0.4533], ["O", 0.7135, 0.246, 0.8002], ["B", 0.7857, 0.3167, 0.6161], ["O", 0.9881, 0.2116, 0.7027], ["B", 0.7367, 0.3651, 0.7931], ["O", 0.1045, 0.2912, 0.5495], ["O", 0.5064, 0.8982, 0.6626], ["O", 0.9507, 0.5146, 0.7936], ["O", 0.7785, 0.2403, 0.4668], ["O", 0.2666, 0.7477, 0.5768], ["O", 0.3566, 0.1319, 0.782], ["B", 0.8444, 0.8688, 0.4625], ["O", 0.3198, 0.0384, 0.8651], ["O", 0.4466, 0.3802, 0.609], ["O", 0.3117, 0.3185, 0.5571], ["O", 0.6592, 0.5861, 0.5068], ["B", 0.643, 0.1005, 0.9585], ["O", 0.8414, 0.0779, 0.5462], ["O", 0.0585, 0.5777, 0.446], ["B", 0.7816, 0.6696, 0.8737], ["O", 0.5801, 0.9436, 0.4798], ["O", 0.8419, 0.0578, 0.7075], ["O", 0.2699, 0.553, 0.8698], ["O", 0.2286, 0.2209, 0.4614], ["O", 0.8621, 0.6122, 0.8496], ["B", 0.1985, 0.3257, 0.5727], ["O", 0.4775, 0.3214, 0.7704], ["B", 0.7263, 0.5838, 0.9449], ["B", 0.9052, 0.1514, 0.7244], ["O", 0.6031, 0.0898, 0.6631], ["B", 0.6623, 0.5058, 0.7416], ["B", 0.3228, 0.5119, 0.6992], ["O", 0.7047, 0.914, 0.5365], ["O", 0.0275, 0.3869, 0.7421], ["O", 0.3806, 0.5491, 0.93], ["O", 0.3443, 0.4336, 0.7304], ["B", 0.6811, 0.142, 0.6376], ["B", 0.3652, 0.0643, 0.9013], ["B", 0.1598, 0.8911, 0.8186], ["B", 0.8007, 0.1347, 0.579], ["O", 0.8096, 0.4354, 0.6225], ["O", 0.9393, 0.3251, 0.9636], ["O", 0.0966, 0.8632, 0.5167], ["B", 0.2504, 0.2435, 0.9007], ["O", 0.9317, 0.5676, 0.726], ["B", 0.0399, 0.3524, 0.5218], ["O", 0.6538, 0.6204, 0.9764], ["B", 0.1747, 0.9561, 0.5245], ["O", 0.4545, 0.2768, 0.4848], ["O", 0.481, 0.5104, 0.8687], ["O", 0.8735, 0.636, 0.6192], ["B", 0.0624, 0.2963, 0.8726], ["B", 0.6297, 0.7381, 0.6024], ["O", 0.2424, 0.9546, 0.5589], ["B", 0.9964, 0.8813, 0.8204], ["B", 0.0305, 0.793, 0.542], ["B", 0.0407, 0.3229, 0.7078], ["O", 0.2803, 0.8939, 0.816], ["O", 0.9117, 0.8667, 0.4291], ["O", 0.8985, 0.8371, 0.9767], ["O", 0.4917, 0.4856, 0.4831], ["B", 0.2169, 0.4429, 0.8742], ["O", 0.698, 0.747, 0.6356], ["O", 0.3291, 0.1686, 0.9191], ["O", 0.7124, 0.2603, 0.6432], ["O", 0.7157, 0.0144, 0.9552], ["O", 0.1943, 0.0513, 0.5008], ["O", 0.0945, 0.0766, 0.438], ["O", 0.7332, 0.619, 0.9077], ["O", 0.6982, 0.0711, 0.76], ["B", 0.3622, 0.9588, 0.8374], ["O", 0.5429, 0.4086, 0.9272], ["O", 0.726, 0.4082, 0.7553], ["O", 0.1697, 0.7998, 0.6935], ["O", 0.522, 0.7968, 0.6004], ["O", 0.4443, 0.9895, 0.9201], ["O", 0.0759, 0.8621, 0.7889], ["O", 0.9003, 0.3769, 0.4351], ["B", 0.5194, 0.2332, 0.5161], ["B", 0.8633, 0.5231, 0.8217], ["B", 0.4414, 0.384, 0.4675], ["O", 0.1019, 0.4117, 0.8641], ["B", 0.8049, 0.6954, 0.6463], ["O", 0.5872, 0.327, 0.864], ["O", 0.1816, 0.3679, 0.6109], ["B", 0.589, 0.0646, 0.4756], ["O", 0.0127, 0.0223, 0.6113], ["B", 0.0837, 0.0698, 0.6411], ["B", 0.5915, 0.9732, 0.6769], ["O", 0.609, 0.5909, 0.4361], ["O", 0.2255, 0.7252, 0.4562], ["O", 0.2277, 0.6734, 0.641], ["O", 0.6634, 0.9378, 0.7073], ["O", 0.8038, 0.4926, 0.9606], ["O", 0.0449, 0.829, 0.638], ["O", 0.9253, 0.504, 0.5678], ["B", 0.1339, 0.3034, 0.6419], ["B", 0.3867, 0.4773, 0.6245], ["O", 0.389, 0.3931, 0.4304], ["O", 0.3498, 0.9073, 0.6157], ["O", 0.8758, 0.8761, 0.8194], ["O", 0.5396, 0.5062, 0.7411], ["O", 0.1248, 0.9987, 0.6714], ["B", 0.4123, 0.9022, 0.9474], ["B", 0.8632, 0.3908, 0.943], ["B", 0.4134, 0.2236, 0.7762], ["B", 0.7631, 0.1644, 0.7749], ["B", 0.6169, 0.8741, 0.5114], ["B", 0.8683, 0.5259, 0.6026], ["O", 0.8263, 0.373, 0.9055], ["O", 0.9499, 0.2585, 0.8625], ["O", 0.1079, 0.3644, 0.6764], ["O", 0.1276, 0.1299, 0.978], ["B", 0.4241, 0.3293, 0.5733], ["O", 0.3779, 0.4862, 0.6643], ["B", 0.8324, 0.6264, 0.7134], ["O", 0.016, 0.6751, 0.5318], ["B", 0.9991, 0.5561, 0.5403], ["B", 0.5417, 0.4152, 0.8862], ["O", 0.0788, 0.9104, 0.8504]]}, "structure_after_r2scan": {"lattice_angstrom": [[11.115, 0.0, 0.0], [0.0, 11.115, 0.0], [0.0, 0.0, 33.837]], "sites_fractional": [["Ga", 0.0046, 0.988, 0.4067], ["Ga", 0.2601, 0.275, 0.4098], ["Ga", 0.9881, 0.4826, 0.406], ["Ga", 0.278, 0.8051, 0.4107], ["Ga", 0.495, 0.9915, 0.4052], ["Ga", 0.7219, 0.2282, 0.4157], ["Ga", 0.4973, 0.4989, 0.4001], ["Ga", 0.7233, 0.7252, 0.4149], ["P", 0.1286, 0.3798, 0.3678], ["As", 0.3709, 0.1314, 0.3691], ["P", 0.1296, 0.8741, 0.366], ["As", 0.3679, 0.6384, 0.3696], ["P", 0.6264, 0.3651, 0.3695], ["As", 0.8704, 0.1263, 0.3727], ["P", 0.6283, 0.8677, 0.3704], ["As", 0.865, 0.6229, 0.3707], ["Ga", 0.0022, 0.2483, 0.3295], ["Ga", 0.246, 0.0035, 0.3274], ["Ga", 0.0021, 0.7467, 0.329], ["Ga", 0.247, 0.5056, 0.3276], ["Ga", 0.5025, 0.2475, 0.3276], ["Ga", 0.7484, 0.999, 0.3297], ["Ga", 0.5059, 0.7508, 0.3279], ["Ga", 0.7448, 0.4973, 0.3283], ["P", 0.125, 0.125, 0.2874], ["As", 0.375, 0.375, 0.2874], ["P", 0.125, 0.625, 0.2874], ["As", 0.375, 0.875, 0.2874], ["P", 0.625, 0.125, 0.2874], ["As", 0.875, 0.375, 0.2874], ["P", 0.625, 0.625, 0.2874], ["As", 0.875, 0.875, 0.2874], ["Ga", 0.0044, 0.0, 0.2464], ["Ga", 0.2456, 0.25, 0.2464], ["Ga", 0.0044, 0.5, 0.2464], ["Ga", 0.2456, 0.75, 0.2464], ["Ga", 0.5044, 0.0, 0.2464], ["Ga", 0.7456, 0.25, 0.2464], ["Ga", 0.5044, 0.5, 0.2464], ["Ga", 0.7456, 0.75, 0.2464], ["P", 0.125, 0.375, 0.2053], ["As", 0.375, 0.125, 0.2053], ["P", 0.125, 0.875, 0.2053], ["As", 0.375, 0.625, 0.2053], ["P", 0.625, 0.375, 0.2053], ["As", 0.875, 0.125, 0.2053], ["P", 0.625, 0.875, 0.2053], ["As", 0.875, 0.625, 0.2053], ["Ga", 0.0044, 0.25, 0.1642], ["Ga", 0.2456, 0.0, 0.1642], ["Ga", 0.0044, 0.75, 0.1642], ["Ga", 0.2456, 0.5, 0.1642], ["Ga", 0.5044, 0.25, 0.1642], ["Ga", 0.7456, 0.0, 0.1642], ["Ga", 0.5044, 0.75, 0.1642], ["Ga", 0.7456, 0.5, 0.1642], ["P", 0.125, 0.125, 0.1232], ["As", 0.375, 0.375, 0.1232], ["P", 0.125, 0.625, 0.1232], ["As", 0.375, 0.875, 0.1232], ["P", 0.625, 0.125, 0.1232], ["As", 0.875, 0.375, 0.1232], ["P", 0.625, 0.625, 0.1232], ["As", 0.875, 0.875, 0.1232], ["Ga", 0.0044, 0.0012, 0.0824], ["Ga", 0.2454, 0.2517, 0.0815], ["Ga", 0.0083, 0.4952, 0.0831], ["Ga", 0.2483, 0.7533, 0.0808], ["Ga", 0.5073, 0.9981, 0.0807], ["Ga", 0.7515, 0.2416, 0.0824], ["Ga", 0.4992, 0.5039, 0.0821], ["Ga", 0.7458, 0.7493, 0.0838], ["P", 0.126, 0.3781, 0.0391], ["As", 0.3694, 0.1204, 0.0413], ["P", 0.1255, 0.8801, 0.0424], ["As", 0.3809, 0.6324, 0.0368], ["P", 0.6246, 0.3695, 0.0443], ["As", 0.8775, 0.1196, 0.0383], ["P", 0.6363, 0.8709, 0.0393], ["As", 0.885, 0.6303, 0.0457], ["Ga", 0.0204, 0.2358, 0.9988], ["Ga", 0.223, 0.0169, 0.9981], ["Ga", 0.0113, 0.7523, 0.001], ["Ga", 0.2144, 0.539, 0.0016], ["Ga", 0.4843, 0.2637, 0.006], ["Ga", 0.799, 0.9482, 0.9993], ["Ga", 0.5295, 0.7424, 0.9961], ["Ga", 0.7405, 0.5127, 0.0143], ["O", 0.0586, 0.199, 0.6385], ["O", 0.5889, 0.1169, 0.4352], ["B", 0.7497, 0.0367, 0.7291], ["B", 0.1602, 0.1178, 0.4664], ["O", 0.7618, 0.778, 0.4645], ["O", 0.3914, 0.3844, 0.9848], ["B", 0.7721, 0.2374, 0.8886], ["O", 0.6764, 0.6809, 0.5669], ["O", 0.4326, 0.9298, 0.8137], ["B", 0.959, 0.5052, 0.7607], ["O", 0.5624, 0.7756, 0.5144], ["O", 0.1073, 0.6368, 0.9793], ["O", 0.4903, 0.8048, 0.9493], ["O", 0.2113, 0.3088, 0.9035], ["O", 0.3225, 0.5832, 0.598], ["O", 0.5739, 0.1402, 0.5079], ["O", 0.2397, 0.6232, 0.705], ["B", 0.296, 0.6987, 0.6085], ["O", 0.9821, 0.8401, 0.5687], ["O", 0.8807, 0.2005, 0.7714], ["B", 0.5674, 0.2007, 0.8592], ["B", 0.3064, 0.9034, 0.5832], ["B", 0.6284, 0.6819, 0.5295], ["O", 0.7314, 0.0946, 0.6004], ["O", 0.5036, 0.1108, 0.8415], ["B", 0.8101, 0.9821, 0.5215], ["O", 0.7568, 0.4564, 0.8269], ["O", 0.0648, 0.4884, 0.5178], ["B", 0.4023, 0.4248, 0.9479], ["O", 0.076, 0.1519, 0.8885], ["O", 0.8668, 0.6881, 0.6775], ["O", 0.3866, 0.9028, 0.4314], ["B", 0.105, 0.8877, 0.6662], ["O", 0.9529, 0.3121, 0.498], ["B", 0.4478, 0.4187, 0.7402], ["B", 0.4897, 0.8941, 0.6233], ["B", 0.2261, 0.7221, 0.6817], ["O", 0.6387, 0.9489, 0.8307], ["O", 0.8743, 0.9483, 0.4889], ["O", 0.7994, 0.2713, 0.5676], ["B", 0.7305, 0.8724, 0.8369], ["B", 0.2957, 0.5053, 0.895], ["O", 0.7192, 0.7871, 0.8658], ["B", 0.8765, 0.3152, 0.4664], ["O", 0.7276, 0.5515, 0.7036], ["B", 0.5962, 0.5447, 0.4727], ["O", 0.5567, 0.1756, 0.9642], ["B", 0.5259, 0.9943, 0.8296], ["B", 0.0125, 0.8994, 0.6025], ["O", 0.4903, 0.276, 0.553], ["O", 0.6691, 0.1755, 0.8799], ["O", 0.3167, 0.9089, 0.9721], ["B", 0.1284, 0.658, 0.4546], ["O", 0.7057, 0.2613, 0.804], ["B", 0.7484, 0.342, 0.5962], ["O", 0.0167, 0.2137, 0.7177], ["B", 0.7279, 0.3804, 0.7969], ["O", 0.0736, 0.3107, 0.555], ["O", 0.5399, 0.9233, 0.6582], ["O", 0.9471, 0.5159, 0.8008], ["O", 0.7764, 0.2434, 0.4661], ["O", 0.2811, 0.7829, 0.5792], ["O", 0.2884, 0.1931, 0.791], ["B", 0.8488, 0.8641, 0.4601], ["O", 0.2667, 0.9982, 0.8531], ["O", 0.4248, 0.4, 0.6046], ["O", 0.2842, 0.3259, 0.5569], ["O", 0.6483, 0.5842, 0.5064], ["B", 0.6387, 0.1001, 0.9582], ["O", 0.8451, 0.083, 0.5404], ["O", 0.0466, 0.5858, 0.4452], ["B", 0.768, 0.6796, 0.8756], ["O", 0.5887, 0.9531, 0.4768], ["O", 0.8631, 0.0678, 0.7167], ["O", 0.1784, 0.5056, 0.8821], ["O", 0.1847, 0.2328, 0.4543], ["O", 0.8542, 0.6265, 0.8527], ["B", 0.176, 0.3321, 0.5756], ["O", 0.4603, 0.3229, 0.7663], ["B", 0.7194, 0.5817, 0.9455], ["B", 0.9244, 0.1577, 0.7361], ["O", 0.6374, 0.1144, 0.6629], ["B", 0.6671, 0.4823, 0.7301], ["B", 0.3095, 0.525, 0.6975], ["O", 0.71, 0.9185, 0.5332], ["O", 0.0218, 0.4112, 0.745], ["O", 0.3187, 0.5114, 0.9356], ["O", 0.3359, 0.453, 0.7297], ["B", 0.6854, 0.1657, 0.6302], ["B", 0.3103, 0.0104, 0.8903], ["B", 0.1106, 0.8891, 0.8007], ["B", 0.7914, 0.1483, 0.5693], ["O", 0.7566, 0.4632, 0.5952], ["O", 0.9312, 0.3178, 0.9603], ["O", 0.1181, 0.8884, 0.5167], ["B", 0.1868, 0.1869, 0.9021], ["O", 0.9123, 0.594, 0.7375], ["B", 0.0293, 0.3688, 0.5224], ["O", 0.6492, 0.6169, 0.9774], ["B", 0.185, 0.9872, 0.5265], ["O", 0.419, 0.2662, 0.4856], ["O", 0.3864, 0.4773, 0.8691], ["O", 0.8809, 0.6236, 0.6119], ["B", 0.9917, 0.2362, 0.8791], ["B", 0.6479, 0.7513, 0.599], ["O", 0.2528, 0.9886, 0.5607], ["B", 0.9495, 0.8813, 0.8089], ["B", 0.0459, 0.809, 0.5356], ["B", 0.046, 0.333, 0.7153], ["O", 0.2297, 0.8967, 0.794], ["O", 0.9061, 0.8677, 0.4249], ["O", 0.8962, 0.8411, 0.9764], ["O", 0.5312, 0.4407, 0.4773], ["B", 0.1337, 0.3921, 0.8866], ["O", 0.7218, 0.7555, 0.6312], ["O", 0.2768, 0.1096, 0.9116], ["O", 0.6919, 0.2887, 0.6281], ["O", 0.7225, 0.0249, 0.9547], ["O", 0.1947, 0.0881, 0.5046], ["O", 0.111, 0.0328, 0.4433], ["O", 0.7237, 0.6263, 0.9094], ["O", 0.699, 0.0909, 0.7617], ["B", 0.3116, 0.9431, 0.8205], ["O", 0.4871, 0.3814, 0.9221], ["O", 0.7276, 0.4217, 0.7589], ["O", 0.1565, 0.8157, 0.694], ["O", 0.54, 0.8093, 0.5988], ["O", 0.3881, 0.9279, 0.9052], ["O", 0.0144, 0.9119, 0.7746], ["O", 0.8922, 0.3807, 0.4326], ["B", 0.4935, 0.229, 0.5159], ["B", 0.8546, 0.5337, 0.8265], ["B", 0.4422, 0.3657, 0.4644], ["O", 0.0206, 0.357, 0.8754], ["B", 0.8217, 0.6876, 0.6398], ["O", 0.5186, 0.3151, 0.8562], ["O", 0.1729, 0.3604, 0.6156], ["B", 0.5868, 0.0752, 0.4739], ["O", 0.0033, 0.0217, 0.6066], ["B", 0.056, 0.0778, 0.6387], ["B", 0.6204, 0.9971, 0.6753], ["O", 0.6052, 0.5934, 0.4352], ["O", 0.2184, 0.7267, 0.4562], ["O", 0.2862, 0.7346, 0.6466], ["O", 0.6806, 0.9589, 0.7079], ["O", 0.7964, 0.4868, 0.9591], ["O", 0.055, 0.8325, 0.6335], ["O", 0.8869, 0.5535, 0.5464], ["B", 0.1104, 0.3072, 0.6457], ["B", 0.3625, 0.4918, 0.6223], ["O", 0.385, 0.3906, 0.4292], ["O", 0.3849, 0.9456, 0.6113], ["O", 0.8298, 0.8852, 0.813], ["O", 0.545, 0.4786, 0.7263], ["O", 0.1066, 0.0107, 0.6685], ["B", 0.3965, 0.8824, 0.9433], ["B", 0.8392, 0.3733, 0.9438], ["B", 0.3708, 0.2564, 0.7797], ["B", 0.7618, 0.1802, 0.7798], ["B", 0.6218, 0.8806, 0.5079], ["B", 0.8367, 0.5496, 0.583], ["O", 0.7661, 0.3319, 0.9145], ["O", 0.8767, 0.198, 0.8727], ["O", 0.1009, 0.3703, 0.6807], ["O", 0.1267, 0.1323, 0.9772], ["B", 0.3984, 0.3364, 0.5716], ["O", 0.357, 0.4914, 0.6623], ["B", 0.8372, 0.6097, 0.7065], ["O", 0.0342, 0.6959, 0.5191], ["B", 0.994, 0.582, 0.529], ["B", 0.4678, 0.3919, 0.8821], ["O", 0.0444, 0.8557, 0.8347]]}, "definitions": "The barrier for holes is the channel's valence edge less the insulator's, and that for electrons is the insulator's conduction edge less the channel's. By our own rule, the glass's valence edge passes over one filled level for every 20 anions, which in oxides usually puts it 0.2 to 0.7 eV under the highest, and with nitrogen can put it further. Its conduction edge passes over up to as many empty levels that are spread over fewer than ten atoms.", "run_times": ["r²SCAN and HSE06 on the channel's crystal in our DFT code (8 atoms): 49 s on 16 vCPUs (AMD EPYC).", "melt, quench and vibrations of the glass with PET-MAD, 6 runs (130 atoms): 1,594 to 1,760 s each on 4 vCPUs (Intel Xeon).", "r²SCAN relaxation of the glass in our DFT code, 6 runs (130 atoms): 505 to 1,236 s each on 16 vCPUs (AMD EPYC, Intel Xeon).", "levels of the glass in our DFT code, once with HSE06 and twice with dielectric-dependent PBE0, 6 runs (130 atoms): 222 to 370 s each on 16 vCPUs (AMD EPYC, Intel Xeon).", "melt and quench of the insulator on the channel with PET-MAD, 10 runs (260 atoms): 599 to 1,691 s each on 16 vCPUs (AMD EPYC, Intel Xeon).", "r²SCAN relaxation of the stack in our DFT code, 10 runs (260 atoms): 242 to 587 s each on 16 vCPUs (AMD EPYC, Intel Xeon)."]}